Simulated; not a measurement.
{"formula": "SbAsO3", "space_group": "P2_1/c", "property": "point defect", "of": {"defect": "As on Sb's site"}, "method": {"name": "r²SCAN+rVV10 supercell at one k-point, searched from several starting structures in PBEsol, corrected for its size, and set against HSE06's band edges", "program": "VASP 6.6.1, with our DFT code for the band edges and the permittivity, and pydefect 0.10.1 for the correction", "known_error": "This sort of defect wasn't checked systematically, but donors' levels deeper than 0.1 eV were 0.4 eV from measured ones on average, and anion vacancies' 0.6 eV; formation energies were 0.5 eV off for Schottky and Frenkel pairs, nearly all in halides, and a like calculation of neutral oxygen vacancies was 0.8 eV off."}, "notes": ["Charges from +2 to −2 were calculated, in a supercell of 80 atoms whose images lie 10.2 Å apart. There, at one mean-value k-point, away from Γ, VASP relaxed 16 defect structures with PBEsol, and then, with r²SCAN+rVV10, the best at each charge that the defect held. A relaxation stops, often at its first step in the second functional, once it is predicted to gain under 4 meV more in the first or 8 meV in the second, and that gain is counted. One that runs out of steps may have up to 50 meV left. The size correction (after Kumagai and Oba) uses a static permittivity of 7.3 to 11.3 by axis.", "O₂ is taken as no richer than at 1000 K and 1 bar, and all else is at 0 K.", "An electron that might trap itself beside it wasn't sought. Only the nearest neighbours are listed, so longer bonds may be left out. HSE06 often makes so wide a gap too narrow, by a few tenths of an eV or, in the widest, by over 2 eV, so levels may lie further from one edge or both than is given, and one just inside the true gap may be missed. The edges' error also passes into the formation energies of charged states, and of those with a shallow or localised carrier.", "The remaining notes are on the crystal's structure and ground state.", "The gap in r²SCAN+rVV10 is typically 20 to 30% too narrow, by our tests."], "caution": "Some of these results are doubtful; see the notes after them.", "structure": {"cell": {"a": 4.553, "b": 13, "c": 6.735, "beta": 127.26}, "sites": [["Sb", "4e", 0.1846, 0.1444, 0.1772], ["As", "4e", 0.2801, 0.094, 0.7442], ["O", "4e", 0.0162, 0.5935, 0.6658], ["O", "4e", 0.1369, 0.2102, 0.5687], ["O", "4e", 0.3452, 0.6396, 0.4526]], "relaxed_in": "r²SCAN+rVV10", "starting_structure": "a measured one from the Crystallography Open Database"}, "values": {"host_band_gap_eV": 4.5, "stable_charges": null, "transition_levels": null, "formation_energy_with_fermi_level_at_valence_band_top_eV": {"0": 0.08}, "formation_energy_with_fermi_level_in_mid_gap_eV": 0.08, "growth_for_these_energies": {"favours_the_defect": "most", "chemical_potentials_from_elements_at_0_K_eV": {"As": -0.22, "Sb": -0.68}, "in_equilibrium_with": ["solid As₂O₃ from the Materials Project"]}, "opposite_growth": {"chemical_potentials_from_elements_at_0_K_eV": {"As": 0.0, "Sb": -0.29}, "in_equilibrium_with": ["solid Sb₂O₃ from the Materials Project"], "adds_to_formation_energy_eV": 0.16}}, "ground_state": {"method": "r²SCAN+rVV10", "program": "our DFT code", "energy_above_hull_meV_per_atom": 0, "magnetic_order": "none"}, "notes_on_the_results": {"notes": ["Aligned by the mean electrostatic potential, HSE06's valence-band top lies 0.44 eV below r²SCAN+rVV10's, and its conduction-band bottom 0.31 eV above r²SCAN+rVV10's, whose gap is 3.76 eV with the supercell's settings. These values leave out spin–orbit coupling, which narrows the ground state's gap by 0.03 eV. Unless it is said below, a deep level stays put while those edges move, so its depth changes by that edge's shift.", "At a charge of 0, it has 3 O at 1.82 Å, where Sb had 3 O at 2.00 Å. At a charge of −2, it has 2 O at 1.86 Å, where Sb had 3 O at 2.00 Å (of which 1 O is now 3.29 Å away), and lies 1.0 Å off the site, and 2 O atoms have moved 0.7 to 0.9 Å off their sites. At a charge of +1 the defect has the localised hole. 34% of its orbital is on one As, with 41% in all on three O nearby. The As's 3 bonds to O, of 1.79 Å, shorten by 0.07 Å. The As moves 0.22 Å relative to those neighbours.", "The following capture's numbers are only for information, and aren't settled, since the energy of one of its two charges isn't. At a charge of +1 the defect can capture an electron from the conduction-band bottom, which frees 4.01 eV. The atoms then move, by 4.2 amu^½ Å in mass-weighted distance, and give 0.88 eV to phonons, so the emission peaks at 3.13 eV. Of that relaxation, 0.16 eV is the correction for the cell's size, mostly for the ions' polarisation beyond it. The motion and its forces are only those within the cell. By the forces that set off that motion, the phonons' mean energy is 68 meV, and so the Huang–Rhys factor is 13. That makes the band 0.58 eV wide at half its height in the cold, and 0.62 eV at 300 K. The two states' parabolas cross 2.8 eV up, which is the classical barrier to capture without light. Any error in HSE06's gap passes into these energies.", "At a charge of −2, but for the move of the conduction-band bottom to HSE06's, electrons are bound hardly more deeply than in the perfect crystal, if at all, and may lie on the host. So that charge isn't counted. A separate search, for the crystal's doping limits, found this defect lower, with a formation energy at the valence-band top of −1.02 eV at a charge of +2. So which charges are stable isn't settled, nor is any level or energy that this undercuts. A hole traps itself beside it by 0.48 eV, and in the perfect crystal by 0.41 eV, so the defect hardly binds it, and the energy and levels at a charge of +1 aren't counted. Whether a charge more negative than 0 is stable isn't known, since that turns on an energy that this method can't give.", "These numbers aren't settled, and are only for information. The charges that came out stable are +1, 0 and −2. With the Fermi level at the valence-band top, the formation energy came out at 1.55 eV at a charge of +2, −0.40 eV at +1, 4.52 eV at −1 and 7.88 eV at −2. A localised carrier's energy is from an orbital of the distorted cell without it, and moves with its band edge from r²SCAN to HSE06. Counted from the valence-band top, the runs put the level (+1/0) at 0.48 eV and the level (0/−2) at 3.90 eV."]}, "run_times": {"this_property": ["Our DFT code, r²SCAN single point (20 atoms, 30 k-points): 13 s on 4 vCPUs (AMD EPYC).", "Our DFT code, r²SCAN single point (20 atoms, 112 k-points): 9 s on 16 vCPUs (AMD EPYC).", "Our DFT code, r²SCAN single point with band energies, 2 runs (20 atoms, 30 k-points): 9 s (bands at 48 k-points) and 10 s (bands at 83 k-points) on 16 vCPUs (AMD EPYC).", "Our DFT code, r²SCAN single point with band energies, 2 runs (20 atoms): 17 s (30 k-points, bands at 20 k-points) and 18 s (72 k-points, bands at 4 k-points) on 4 vCPUs (AMD EPYC).", "Our DFT code, HSE06 single point with band energies (20 atoms, 16 k-points, bands at 3 k-points): 73 s on 16 vCPUs (AMD EPYC).", "Our DFT code, r²SCAN DFPT Γ-point phonons, permittivity and Born charges with their ground state (20 atoms, 30 k-points, further k-points of its own for the field's response): 62 s on 16 vCPUs (AMD EPYC).", "pydefect, finite-size charge corrections, 22 runs: 2 to 5 s each on 4 vCPUs (AMD EPYC), summing to 57 s.", "Its runs, timed or not, include those on the perfect crystal, and any on an element, but not those behind its hull of competing phases."]}}